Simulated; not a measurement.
{"formula": "TiNbMn4", "space_group": "R3m", "property": "magnetic moments under pressure", "method": {"name": "r²SCAN, from cells of slightly less and more volume with the shape and atoms relaxed, at 0 K", "program": "dft", "known_error": "In our tests of r²SCAN on three strongly magnetic metals, the net moment's fall with pressure was within 12% of the measured one in two of them, but three times too small in YFe₂, and in 29 crystals whose d ln m/d ln V was 1 or more, another meta-GGA found no magnetic order in half, and typically differed by a factor of two in the rest."}, "notes": ["The remaining notes are on the crystal's structure and ground state.", "r²SCAN can give a metal moments that are too large, or that the real one lacks, and can choose the wrong order."], "caution": "Some of these results are doubtful; see the notes after them.", "structure": {"cell": {"a": 5.013, "c": 11.648}, "sites": [["Ti", "3a", 0, 0, 0], ["Nb", "3a", 0, 0, 0.2528], ["Mn", "3a", 0, 0, 0.6276], ["Mn", "9b", 0.1669, 0.8331, 0.4606]], "relaxed_in": "r²SCAN", "starting_structure": "a calculated one from the Alexandria database"}, "values": {"log_moment_slope_with_log_volume": null, "hydrostatic_bulk_modulus_GPa": null}, "ground_state": {"method": "r²SCAN", "program": "dft", "energy_above_hull_meV_per_atom": 29, "magnetic_order": "ferrimagnetic", "kind_of_order_is_decided_in_this_method": false}, "notes_on_the_results": {"notes": ["Under pressure the stress doesn't follow the strain smoothly, as happens near a transition, so the numbers that follow may be far off, and don't count as results. With 2% less and more volume (steps of 0.02 in ln V), and the shape and atoms relaxed, in the same magnetic order, the pressure changes by +1.74 and −0.59 GPa, which is a bulk modulus of 58.1 GPa. Each 1% of volume changes a by 0.37% and c by 0.26%. The integral of the spin density's size, which is 2.11 μB per atom, changes by −5.66% when squeezed and by +7.34% when stretched, so d ln m/d ln V is 3.25. The net moment changes by −0.028 and +0.156 μB per formula unit.", "Its elastic constants didn't settle whether the structure is mechanically stable, and these results are for it with its symmetry kept.", "The remaining notes are on the crystal's structure and ground state.", "The crystal's relaxation began in space group F-43m with 6 atoms in the primitive cell, and didn't keep that symmetry.", "The magnetic order is undecided, since the lowest states are too close to rank with confidence."]}, "run_times": {"this_property": ["r²SCAN relaxation in a fixed cell, 5 runs (6 atoms, 10×10×10 k-mesh, spin-polarised): from 19 s (2 steps) to 36 s (3 steps) on 16 vCPUs (AMD EPYC), summing to 2.0 min."]}}